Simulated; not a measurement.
{"formula": "La4RuSn3", "space_group": "Pmm2", "property": "Mössbauer parameters", "of": {"nucleus": "119Sn"}, "method": {"name": "r²SCAN", "program": "dft", "known_error": "In our tests its isomer shifts missed 27 measured ones by 0.12 mm/s on average, and its splittings were typically a quarter off, and too large for tin(II)."}, "notes": ["The parameters are for atoms at rest. Velocities are for the γ ray of 23.87 keV. The splitting has the sign of eQVzz, for the excited level's tabulated quadrupole moment Q of −132 mb (Stone, IAEA, INDC(NDS)-0833, 2021). A site's number counts its element's sites in the structure's order.", "The hyperfine field rests on the calculated magnetic order, leaves out its orbital and dipolar parts, and isn't given as a value. At Sb in Pd₂MnSb it was 15% too large (Phys. Rev. C 13, OSTI 7362589).", "The isomer shift is against CaSnO₃ or SnO₂, from the density at the nucleus by a straight line that is fitted to the measured shifts of 27 sites. How well it ranks similar crystals hasn't been tested.", "Spin–orbit coupling is left out, which can move the gradients at and beside Sn. In our tests it moved some heavy elements' by next to nothing, and Bi's in Bi₂Se₃ by over half.", "The gradients are those of the magnetic state, whose order, uneven filling of the orbitals or slight distortion can give a site a gradient or an asymmetry that the structure's symmetry forbids.", "Where the asymmetry is near 1, the signs and Vzz's axis say little."], "caution": "The crystal's structure or ground state is in some doubt; see the notes after the results.", "values": {"sites": {"Sn1": {"isomer_shift_mm_per_s": 2.01, "quadrupole_splitting_mm_per_s": 1.43, "Vzz_1e21_V_per_m2": -17.2, "asymmetry": 0.1, "Vzz_axis": "along b", "contact_hyperfine_field_T": null}, "Sn2": {"isomer_shift_mm_per_s": 1.85, "quadrupole_splitting_mm_per_s": 0.9, "Vzz_1e21_V_per_m2": -10.1, "asymmetry": 0.69, "Vzz_axis": "along b", "contact_hyperfine_field_T": null}, "Sn3": {"isomer_shift_mm_per_s": 1.98, "quadrupole_splitting_mm_per_s": -1.23, "Vzz_1e21_V_per_m2": 13.4, "asymmetry": 0.82, "Vzz_axis": "along a", "contact_hyperfine_field_T": null}}, "mean_isomer_shift_mm_per_s": 1.94}, "structure": {"cell": {"a": 4.479, "b": 4.744, "c": 11.4}, "sites": [["La", "1a", 0, 0, 0], ["La", "1b", 0, 0.5, 0.4304], ["La", "1c", 0.5, 0, 0.6664], ["La", "1d", 0.5, 0.5, 0.1712], ["Ru", "1a", 0, 0, 0.202], ["Sn", "1b", 0, 0.5, 0.7223], ["Sn", "1c", 0.5, 0, 0.3667], ["Sn", "1d", 0.5, 0.5, 0.8914]], "relaxed_in": "r²SCAN", "starting_structure": "a calculated one from the Alexandria database"}, "ground_state": {"method": "r²SCAN", "program": "dft", "energy_above_hull_meV_per_atom": 86, "magnetic_order": "ferromagnetic"}, "notes_on_the_results": {"notes": ["At Sn1 the calculation gives a contact hyperfine field of −5.0 T, counted as positive along the crystal's net spin moment.", "At Sn2 the calculation gives a contact hyperfine field of −2.7 T, counted as positive along the crystal's net spin moment.", "At Sn3 the calculation gives a contact hyperfine field of −0.2 T, counted as positive along the crystal's net spin moment.", "By Löwdin's projections, Sn1's valence shell holds 1.38 s and 2.90 p electrons, of which the p orbital along the axis of Vzz holds 1.13 electrons, and the two across it 0.89 each on average; Sn2's valence shell holds 1.36 s and 3.10 p electrons, of which the p orbital along the axis of Vzz holds 1.08 electrons, and the two across it 1.01 each on average; Sn3's valence shell holds 1.38 s and 2.93 p electrons, of which the p orbital along the axis of Vzz holds 0.86 electrons, and the two across it 1.04 each on average. These counts move charge from anions to cations, so they compare only between sites with like neighbours, and to about 0.03 electron. In our tests such counts followed large changes of a gradient, but not always those of about 10%. In a few test crystals an s electron was worth about +3.6 mm/s of shift, and a p electron −0.4.", "The remaining notes are on the crystal's structure and ground state.", "DFT often gives a metal weak moments that the real one lacks, so this one's may not be real."]}, "run_times": {"this_property": ["r²SCAN single point with electric field gradients, 2 runs (8 atoms, spin-polarised): 98 s (792 k-points) and 2.5 min (1,560 k-points) on 16 vCPUs (AMD EPYC).", "r²SCAN single point (8 atoms, 384 k-points, spin-polarised): 61 s on 16 vCPUs (AMD EPYC).", "Together these used 82 vCPU-minutes."]}}